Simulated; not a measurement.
{"material": "Lu₃Si₅ on 6H-SiC(000-1)", "family": "contacts to silicon carbide", "design": {"semiconductor": "6H-SiC", "face": "(000-1)", "contact": "Lu3Si5"}, "name": "Lu₃Si₅ on 6H-SiC(000-1)", "semiconductor": "6H-SiC", "semiconductor_face": "(000-1)", "contact": "Lu3Si5", "contact_structure": "AlB₂ type with ordered vacancies", "contact_space_group": "P-62m", "spin": "none, so any magnetic order is left out", "terminating_element": null, "segregated_element": null, "method": "Periodic cells of alternating semiconductor and contact, each with two interfaces and its own orientation of the contact, which takes the strain. The learned potential PET-MAD chose each cell's endings and arrangement. Our DFT code then relaxed all but the semiconductor's middle in r²SCAN (PAW, 480 eV). A barrier joins r²SCAN's Fermi level to the bulk's HSE06 band edges through the electrostatic potential in that middle, with spin–orbit coupling in the valence edge. It is the named face's, and the interface energy is the mean of that face's and the opposite one's. The interface energy is against the bulk semiconductor and the strained contact, whose strain energy is the learned potential's, at the chemical potentials given, and against the pure element for any added atoms. A relaxation has settled once its forces are under 0.12 eV/Å and the next step promises under 0.03 eV, or once they are under 0.35 eV/Å and two steps have gained under 0.03 eV.", "check_against_measurements": {"summary": "This method failed its comparison with measurements on such contacts. Against 8 published barriers of cleanly laid or reacted contacts on bare 6H-SiC, it was 0.39 eV off (root mean square), and 0.18 eV too high on average. Seven more, on oxygen-covered 3C-SiC, were 0.71 eV too low. Over all 15, the difference between two contacts was 0.51 eV off, which is worse than the 0.41 eV of predicting none, and had the right sign in only 12 of 23 pairs that differ by 0.2 eV or more. Most compounds, and interface energies, are unchecked. The calculated gaps are 0.11 to 0.14 eV under the measured ones in Hara's thesis (Kyoto University). So these values are this method's, and aren't known to be a real contact's.", "properties": {}}, "known_limit": "Where our DFT code holds a lanthanide's 4f shell in the core, it uses pslibrary's PAW files with an added f projector. That projector was set by agreement with VASP, so a repeat in VASP isn't wholly independent.", "notes": ["with one cell, the barrier is that of the arrangement found, and another search could give a different one", "on this polar face the barrier is rough, as the potential's slope in the semiconductor's middle is followed in a straight line to the face", "the 4f electrons of Lu are held in the core, as for a trivalent atom", "every interface is clean and at 0 K; the search lets the outer 3 to 4 Å of each crystal mix, which for a reactive metal can take up most or all of the contact, as that may be only 11 Å thick", "the search is short and can miss the lowest arrangement, and the barriers have no image lowering or band bending", "the k-mesh is shifted to leave out the zone's centre, so states at a band's very edge aren't sampled; a negative barrier means that the Fermi level lies in the band, and its size is rough", "VASP supplied the band edges' small steps from the k-mesh to the true extrema, and the spin–orbit shift", "the search could add or remove outer atoms, so the element that meets the contact needn't be the one that usually ends this face"], "electron_barrier_eV": 1.64, "hole_barrier_eV": 1.27, "hse06_band_gap_eV": 2.91, "interface_energy_J_per_m2": 1.28, "values_are": "means over the cells", "cells_without_a_result": 0, "barrier_standard_error_eV": 0.27, "barrier_standard_error_is": "from the 0.27 eV by which such a contact's cells usually scatter", "chemical_potentials_against_the_elements_eV": {"Si": -0.36, "C": -0.36, "Lu": -1.15}, "cells": [{"contact_face": "(0001)", "contact_strains_percent": [-4.5, -4.5], "area_angstrom2": 32.8, "formula": "C36Lu12Si55", "electron_barrier_eV": 1.64, "hole_barrier_eV": 1.27, "interface_energy_J_per_m2": 1.28, "rough_electron_barrier_at_the_opposite_face_eV": 0.99, "k_mesh": [6, 6, 1], "largest_force_eV_per_angstrom": 0.088, "relaxation_settled": true, "thickest_mixed_layer_angstrom": 0.0, "contact_atoms": 31, "contact_atoms_over_3.6_angstrom_from_the_semiconductors": 24, "structure_from_the_learned_potential": {"lattice_angstrom": [[6.153, 0.0, 0.0], [3.077, 5.329, 0.0], [-1.523, 0.87, 39.49]], "species": ["Lu", "Lu", "Lu", "Si", "Si", "Si", "Si", "Si", "Si", "Si", "Si", "C", "C", "C", "C", "Si", "Si", "Si", "Si", "C", "C", "C", "C", "Si", "Si", "Si", "Si", "C", "C", "C", "C", "Si", "Si", "Si", "Si", "C", "C", "C", "C", "Si", "Si", "Si", "Si", "C", "C", "C", "C", "Si", "Si", "Si", "Si", "C", "C", "C", "C", "Si", "Si", "Si", "Si", "C", "C", "C", "C", "Si", "Si", "Si", "Si", "C", "C", "C", "C", "Si", "Si", "Si", "Si", "C", "C", "C", "C", "Lu", "Lu", "Lu", "Si", "Si", "Si", "Si", "Si", "Lu", "Lu", "Lu", "Si", "Si", "Si", "Si", "Si", "Lu", "Lu", "Lu", "Si", "Si", "Si", "Si", "Si"], "cartesian_positions_angstrom": [[0.73, 0.876, -14.817], [3.491, 2.869, -14.813], [6.541, 4.267, -14.818], [3.101, 1.091, -12.738], [5.56, 2.11, -12.737], [8.274, 4.808, -12.735], [4.616, 4.446, -12.669], [3.056, 1.703, -10.408], [6.099, 1.835, -10.408], [7.767, 4.463, -10.407], [4.615, 4.443, -10.356], [6.192, 3.6, -9.78], [3.095, 3.498, -9.781], [1.48, 0.902, -9.781], [4.615, 0.891, -9.737], [1.518, 0.894, -7.875], [6.168, 3.571, -7.874], [3.084, 3.535, -7.875], [4.616, 0.89, -7.86], [4.631, 2.669, -7.253], [3.072, 5.315, -7.253], [3.067, 0.014, -7.253], [1.539, 2.666, -7.251], [0.001, -0.004, -5.351], [1.539, 2.666, -5.351], [6.15, 5.333, -5.351], [4.621, 2.668, -5.352], [4.616, 0.889, -4.725], [6.156, 3.556, -4.722], [1.536, 0.889, -4.722], [3.079, 3.55, -4.722], [4.615, 0.888, -2.831], [6.153, 3.553, -2.831], [1.538, 0.888, -2.831], [3.077, 3.553, -2.831], [3.077, 1.776, -2.204], [4.615, 4.441, -2.204], [6.153, 1.776, -2.204], [7.692, 4.441, -2.204], [3.077, 1.776, -0.317], [4.615, 4.441, -0.317], [6.153, 1.776, -0.317], [7.692, 4.441, -0.317], [0.0, 0.0, 0.307], [1.538, 2.664, 0.307], [6.153, 5.329, 0.307], [4.615, 2.664, 0.307], [0.0, 0.0, 2.2], [1.538, 2.664, 2.2], [6.153, 5.329, 2.2], [4.615, 2.664, 2.2], [3.077, 1.776, 2.831], [4.615, 4.441, 2.831], [6.153, 1.776, 2.831], [7.692, 4.441, 2.831], [3.077, 1.774, 4.72], [4.615, 4.439, 4.72], [6.153, 1.773, 4.72], [7.692, 4.439, 4.72], [4.614, 0.886, 5.35], [6.153, 3.55, 5.347], [1.539, 0.887, 5.349], [3.077, 3.549, 5.349], [6.153, 3.549, 7.232], [1.534, 0.883, 7.238], [3.077, 3.552, 7.239], [4.617, 0.882, 7.239], [-0.0, -0.004, 7.851], [7.688, 2.666, 7.862], [4.621, 2.661, 7.862], [6.149, 5.319, 7.862], [6.153, -0.005, 9.749], [1.539, 2.64, 9.753], [3.094, 0.007, 9.754], [4.599, 2.67, 9.754], [4.612, 0.866, 10.376], [3.094, 3.554, 10.377], [1.523, 0.895, 10.381], [6.155, 3.549, 10.502], [5.008, 5.06, 12.35], [5.421, 1.778, 12.348], [8.054, 3.772, 12.355], [3.839, 0.446, 14.347], [3.844, 3.07, 14.347], [1.576, 1.763, 14.35], [3.085, 5.313, 14.397], [6.161, 3.534, 14.457], [5.074, 5.212, 16.45], [5.257, 1.756, 16.45], [8.159, 3.644, 16.45], [6.164, 3.535, 18.508], [3.856, 0.426, 18.51], [3.088, 5.316, 18.51], [1.554, 1.763, 18.51], [3.856, 3.095, 18.511], [5.077, 5.205, 20.573], [5.266, 1.764, 20.573], [8.151, 3.65, 20.573], [6.164, 3.538, 22.622], [3.851, 0.438, 22.652], [3.088, 5.318, 22.601], [1.566, 1.766, 22.652], [3.852, 3.087, 22.653]]}, "structure_relaxed_in_r2scan": {"lattice_angstrom": [[6.153, 0.0, 0.0], [3.077, 5.329, 0.0], [-1.515, 0.859, 39.606]], "species": ["Lu", "Lu", "Lu", "Si", "Si", "Si", "Si", "Si", "Si", "Si", "Si", "C", "C", "C", "C", "Si", "Si", "Si", "Si", "C", "C", "C", "C", "Si", "Si", "Si", "Si", "C", "C", "C", "C", "Si", "Si", "Si", "Si", "C", "C", "C", "C", "Si", "Si", "Si", "Si", "C", "C", "C", "C", "Si", "Si", "Si", "Si", "C", "C", "C", "C", "Si", "Si", "Si", "Si", "C", "C", "C", "C", "Si", "Si", "Si", "Si", "C", "C", "C", "C", "Si", "Si", "Si", "Si", "C", "C", "C", "C", "Lu", "Lu", "Lu", "Si", "Si", "Si", "Si", "Si", "Lu", "Lu", "Lu", "Si", "Si", "Si", "Si", "Si", "Lu", "Lu", "Lu", "Si", "Si", "Si", "Si", "Si"], "cartesian_positions_angstrom": [[0.741, 0.891, -14.852], [3.459, 2.892, -14.841], [6.524, 4.255, -14.853], [3.122, 1.094, -12.745], [5.563, 2.11, -12.744], [8.238, 4.767, -12.744], [4.601, 4.45, -12.681], [3.06, 1.704, -10.404], [6.105, 1.83, -10.403], [7.764, 4.456, -10.401], [4.616, 4.442, -10.356], [6.187, 3.595, -9.771], [3.098, 3.502, -9.772], [1.488, 0.898, -9.772], [4.618, 0.887, -9.731], [1.52, 0.894, -7.872], [6.168, 3.569, -7.871], [3.085, 3.532, -7.872], [4.617, 0.888, -7.859], [4.63, 2.668, -7.247], [3.074, 5.315, -7.248], [3.068, 0.012, -7.247], [1.539, 2.666, -7.245], [-0.0, -0.005, -5.35], [1.539, 2.665, -5.349], [6.15, 5.333, -5.35], [4.621, 2.666, -5.35], [4.616, 0.888, -4.724], [6.156, 3.556, -4.721], [1.535, 0.889, -4.721], [3.079, 3.55, -4.721], [4.615, 0.888, -2.831], [6.153, 3.553, -2.831], [1.538, 0.888, -2.831], [3.077, 3.553, -2.831], [3.077, 1.776, -2.204], [4.615, 4.441, -2.204], [6.153, 1.776, -2.204], [7.692, 4.441, -2.204], [3.077, 1.776, -0.317], [4.615, 4.441, -0.317], [6.153, 1.776, -0.317], [7.692, 4.441, -0.317], [0.0, 0.0, 0.307], [1.538, 2.664, 0.307], [6.153, 5.329, 0.307], [4.615, 2.664, 0.307], [0.0, 0.0, 2.2], [1.538, 2.664, 2.2], [6.153, 5.329, 2.2], [4.615, 2.664, 2.2], [3.077, 1.776, 2.831], [4.615, 4.441, 2.831], [6.153, 1.776, 2.831], [7.692, 4.441, 2.831], [3.076, 1.775, 4.719], [4.615, 4.44, 4.722], [6.153, 1.775, 4.722], [7.692, 4.439, 4.722], [4.612, 0.887, 5.343], [6.153, 3.552, 5.343], [1.54, 0.89, 5.344], [3.078, 3.549, 5.343], [6.153, 3.551, 7.232], [1.534, 0.887, 7.235], [3.079, 3.554, 7.235], [4.617, 0.883, 7.235], [-0.0, -0.002, 7.833], [7.689, 2.671, 7.857], [4.624, 2.66, 7.856], [6.147, 5.32, 7.857], [6.153, -0.004, 9.731], [1.547, 2.645, 9.754], [3.088, 0.013, 9.753], [4.596, 2.664, 9.754], [4.613, 0.855, 10.369], [3.105, 3.563, 10.368], [1.512, 0.902, 10.373], [6.155, 3.55, 10.505], [4.976, 5.01, 12.305], [5.492, 1.777, 12.299], [8.026, 3.841, 12.31], [3.84, 0.447, 14.335], [3.848, 3.076, 14.341], [1.575, 1.771, 14.339], [3.087, 5.319, 14.362], [6.165, 3.54, 14.42], [5.052, 5.176, 16.438], [5.304, 1.758, 16.443], [8.129, 3.694, 16.439], [6.162, 3.54, 18.536], [3.855, 0.433, 18.525], [3.087, 5.316, 18.531], [1.553, 1.766, 18.529], [3.848, 3.091, 18.533], [5.05, 5.162, 20.622], [5.314, 1.764, 20.625], [8.122, 3.698, 20.628], [6.165, 3.538, 22.726], [3.855, 0.442, 22.693], [3.086, 5.315, 22.681], [1.564, 1.762, 22.693], [3.842, 3.086, 22.702]]}}], "notes_on_the_results": {"notes": ["the chemical potentials given are in the middle of the range that the two crystals allow; the search could add or remove atoms at those, as if from a reservoir, and the interface energy includes what that gained; had the two crystals been their only source, with pure elements left over, the same cells would give about 1.4 J/m², or less if those elements reacted in turn"]}, "run_times": ["structure search with the learned potential PET-MAD (103 atoms): 510 s on 16 vCPUs (AMD EPYC).", "r²SCAN relaxation in our DFT code (103 atoms): 149 s on 16 vCPUs (AMD EPYC).", "r²SCAN single point in our DFT code (103 atoms): 171 s on 16 vCPUs (AMD EPYC)."]}